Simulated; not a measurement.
{"formula": "La2Zr2O7", "space_group": "Fd-3m", "property": "point defect", "of": {"defect": "interstitial H"}, "method": {"name": "HSE06 supercell at one k-point, with the atoms held where r²SCAN left them after a search in PBEsol, and corrected for its size", "program": "VASP 6.6.1, with our DFT code for the band gap and the permittivities, and pydefect 0.10.1 for the correction", "known_error": "Hydrogen's levels were 0.09 eV from measured ones on average in eight semiconductors, though in wide gaps it came out deep where a shallow state is also seen."}, "notes": ["Charges from +1 to −1 were calculated, in a supercell of 88 atoms whose images lie 10.8 Å apart. There, at one mean-value k-point, away from Γ, VASP relaxed twelve defect structures with PBEsol, and then, with r²SCAN, the best at each charge that the defect held. A relaxation stops, often at its first step in the second functional, once it is predicted to gain under 4 meV more in the first or 8 meV in the second, and that gain is counted. One that runs out of steps may have up to 50 meV left. The size correction (after Kumagai and Oba) uses a static permittivity of 30.", "Only its likeliest places were calculated, so a lower one may have been missed. Only the nearest neighbours are listed, so longer bonds may be left out.", "The remaining notes are on the crystal's structure and ground state.", "The gap in r²SCAN is typically 20 to 30% too narrow, by our tests."], "caution": "Some of these results are doubtful; see the notes after them.", "structure": {"origin_choice": 2, "cell": {"a": 10.814}, "sites": [["La", "16c", 0, 0, 0], ["Zr", "16d", 0.5, 0.5, 0.5], ["O", "8a", 0.125, 0.125, 0.125], ["O", "48f", 0.4184, 0.125, 0.125]], "relaxed_in": "r²SCAN", "starting_structure": "a measured one from the Crystallography Open Database"}, "values": {"host_band_gap_eV": 5.6, "stable_charges": null, "transition_levels": [{"charges": "+1/-1", "above_valence_band_eV": null, "below_conduction_band_eV": null}]}, "ground_state": {"method": "r²SCAN", "program": "our DFT code", "energy_above_hull_meV_per_atom": 0, "magnetic_order": "none"}, "notes_on_the_results": {"notes": ["VASP then ran HSE06 on two of the defect's structures and on the perfect cell, with the atoms held. Those are the states that were stable in r²SCAN or might become so, and the hybrid hasn't tested any other charge. The valence-band top is the perfect cell's highest level, moved by r²SCAN's step from its k-point to the true top, and the gap of 5.6 eV is HSE06's by our DFT code.", "As the Fermi level rises through the gap, the defect's charge seems to go from +1 to −1. (+1/−1) isn't settled: at a charge of 0, the search for a trapped electron found only one that has at most a quarter of its orbital on any one atom, and whose depth this method can't give. Such a carrier can still be a small polaron that one atom shares with its neighbours. By r²SCAN or r²SCAN+rVV10, with the self-interaction taken out, most that we examined had over two thirds of their orbital on seven atoms. Whatever that state's energy, the charges +1 and −1 cross 3.43 eV above the valence-band top and 2.17 eV below the conduction-band bottom, so the donor level is at least that deep. The charge of −1 may not be stable at all, since the state at a charge of 0 may lie lower.", "Counting from the valence-band top, the study from r²SCAN's energies, in the same gap, has (+1/−1) unsettled at 3.29 eV.", "At a charge of +1, it has 1 O at 0.97 Å. At a charge of −1, it has 4 Zr at 2.21 Å and 6 O at 2.40 Å.", "HSE06 often makes so wide a gap too narrow, by a few tenths of an eV or, in the widest, by over 2 eV, so levels may lie further from one edge or both than is given, and one just inside the true gap may be missed.", "The remaining notes are on the crystal's structure and ground state.", "Learned potentials relaxed some other structures of this formula and put them higher, and DFT didn't calculate them, so one may still be lower."]}, "run_times": {"this_property": ["Our DFT code, r²SCAN single point (22 atoms, 3×3×3 k-mesh): 5 s on 4 vCPUs (AMD EPYC).", "Our DFT code, HSE06 single point (22 atoms, 16 k-points): 23 s on 16 vCPUs (AMD EPYC).", "Our DFT code, r²SCAN single point with band energies (22 atoms, 4×4×4 k-mesh, bands at 4 k-points): 12 s on 4 vCPUs (AMD EPYC).", "Our DFT code, r²SCAN DFPT Γ-point phonons, permittivity and Born charges with their ground state (22 atoms, 3×3×3 k-mesh, further k-points of its own for the field's response): 35 s on 16 vCPUs (AMD EPYC).", "pydefect, finite-size charge corrections, 22 runs: 2 to 5 s each on 4 vCPUs (AMD EPYC), summing to 62 s.", "Its runs, timed or not, include those on the perfect crystal, and the semilocal search for the defect's structures."]}}